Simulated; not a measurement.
{"formula": "LaSeF", "space_group": "P6_3/mmc", "property": "point defect", "of": {"defect": "N on Se's site"}, "method": {"name": "r²SCAN supercell at one k-point, searched from several starting structures in PBEsol, relaxed in VASP, given its energies by single points in our DFT code, corrected for its size, and set against HSE06's band edges", "program": "VASP 6.6.1 for the supercells' structures, with our DFT code for their energies, our DFT code for the band edges and the permittivity, and pydefect 0.10.1 for the correction", "known_error": "Twenty-four acceptors' levels were 0.26 eV from measured ones on average, and mostly too deep; formation energies were 0.5 eV off for Schottky and Frenkel pairs, nearly all in halides, and a like calculation of neutral oxygen vacancies was 0.8 eV off. All those tests but the oxygen vacancies' had VASP's energies for the supercells, and not our DFT code's. The cells weren't relaxed again in our DFT code, which would usually change the energies only slightly."}, "notes": ["Charges from +3 to −1 were calculated, in a supercell of 48 atoms whose images lie 11.0 Å apart. There, at one mean-value k-point, away from Γ, VASP relaxed 20 defect structures with PBEsol, and then, with r²SCAN, the best at each charge that the defect held. A relaxation stops, often at its first step in the second functional, once it is predicted to gain under 4 meV more in the first or 8 meV in the second, and that gain is counted. One that runs out of steps may have up to 50 meV left. The size correction (after Kumagai and Oba) uses a static permittivity of 18 to 21 by axis.", "F₂ and N₂ are taken as no richer than at 1000 K and 1 bar, and all else is at 0 K.", "The remaining notes are on the crystal's structure and ground state.", "The gap in r²SCAN is typically 20 to 30% too narrow, by our tests."], "caution": "Some of these results are doubtful; see the notes after them.", "structure": {"cell": {"a": 4.223, "c": 8.247}, "sites": [["La", "2c", "1/3", "2/3", 0.25], ["Se", "2a", 0, 0, 0], ["F", "2d", "1/3", "2/3", 0.75]], "relaxed_in": "r²SCAN", "starting_structure": "a calculated one from the Materials Project"}, "values": {"host_band_gap_eV": 2.63, "stable_charges": [3, 1, -1], "transition_levels": [{"charges": "+3/+1", "above_valence_band_eV": 0.48, "below_conduction_band_eV": 2.15}, {"charges": "+1/-1", "above_valence_band_eV": 1.21, "below_conduction_band_eV": 1.41}], "formation_energy_with_fermi_level_at_valence_band_top_eV": {"+3": null, "+2": 1.52, "+1": null, "-1": 4.23}, "formation_energy_with_fermi_level_in_mid_gap_eV": 2.92, "growth_for_these_energies": {"favours_the_defect": "most", "chemical_potentials_from_elements_at_0_K_eV": {"N": -1.03, "Se": -2.24}, "in_equilibrium_with": ["N₂ gas at 1000 K and 1 bar", "solid La₂SeF₄ (structure by analogy)", "solid La₄N₂Se₃ from the Materials Project"]}}, "ground_state": {"method": "r²SCAN", "program": "our DFT code", "energy_above_hull_meV_per_atom": 0, "magnetic_order": "none"}, "notes_on_the_results": {"notes": ["Aligned by the mean electrostatic potential, HSE06's valence-band top lies 0.30 eV below r²SCAN's, and its conduction-band bottom 0.17 eV above r²SCAN's, whose gap is 2.16 eV with the supercell's settings. Unless it is said below, a deep level stays put while those edges move, so its depth changes by that edge's shift.", "The formation energies and levels are from single points in our DFT code with r²SCAN, at the same k-point, on the structures that VASP relaxed: the perfect cell's and the defect's at charges of +3, +2, +1, 0 and −1, and also as the trapped hole distorts it. The elements' energies are our DFT code's too, as the chemical potentials are. The structures, the spins, the orbitals that decide which states count and the relaxation that follows a capture are VASP's. So are r²SCAN's own gap and band edges above.", "The level (+3/+1) takes more than one electron at once (negative U), and there the charge +2 lies 0.20 eV higher. The level (+1/−1) takes more than one electron at once (negative U), and there the charge 0 lies 0.38 eV higher with its hole self-trapped (and its self-interaction taken out).", "At a charge of −1, it has 3 La at 2.34 Å and 3 F at 2.87 Å, where Se had 6 La at 3.19 Å and 6 F at 3.19 Å (of which 3 La are now 3.88 to 3.94 Å away and 3 F are now 3.54 Å away), and lies 0.9 Å off the site. At a charge of +1, it has 1 Se at 1.90 Å, 3 La at 2.39 Å and 4 F at 2.60 to 3.32 Å, where Se had 6 La at 3.19 Å and 6 F at 3.19 Å (of which 3 La are now 4.91 to 4.94 Å away and 2 F are now 4.55 Å away), and lies 2.1 Å off the site, and one F atom has moved 1.7 Å towards the defect's site. At a charge of +3, it has 2 Se at 1.95 Å, 2 La at 2.39 to 3.26 Å and 3 F at 2.67 to 3.11 Å, where Se had 6 La at 3.19 Å and 6 F at 3.19 Å (of which 4 La are now 3.48 to 5.40 Å away and 3 F are now 3.85 to 4.53 Å away), and lies 2.5 Å off the site, and one F atom has moved 1.5 Å towards the defect's site.", "The following capture's numbers are only for information, and aren't settled, since one of its two states is never stable. At a charge of 0 the defect can capture an electron from the conduction-band bottom, which frees 1.79 eV. The atoms then move, by 3.8 amu^½ Å in mass-weighted distance, and give 0.77 eV to phonons, so the emission peaks at 1.02 eV. Of that relaxation, 0.24 eV is the correction for the cell's size, mostly for the ions' polarisation beyond it. The motion and its forces are only those within the cell. By the forces that set off that motion, the phonons' mean energy is 23 meV, and so the Huang–Rhys factor is 33. That makes the band 0.31 eV wide at half its height in the cold, and 0.48 eV at 300 K. The two states' parabolas cross 0.34 eV up, which is the classical barrier to capture without light. Any error in HSE06's gap passes into these energies. This capture is at the level (0/−1), 0.83 eV above the valence-band top and 1.79 eV below the conduction-band bottom. That isn't among the levels above, since the state at a charge of 0 misses being stable by 0.38 eV where it comes nearest. In that state the hole traps itself. 53% of its orbital is on one N, with 13% on one Se and 20% in all on three La nearby. The N's 3 bonds to La, of 2.34 Å, lengthen by 0.09 Å.", "Much of the conduction-band bottom lies on La, whose 4f levels r²SCAN misplaces, so the defect's levels are less sure than usual.", "With the Fermi level at the valence-band top, the formation energy is 3.40 eV at a charge of 0. By these runs that charge is never stable.", "At a charge of +1 and +3 it has moved so far that it is really an interstitial beside a vacancy. Only the nearest neighbours are listed, so longer bonds may be left out. HSE06 often makes so wide a gap too narrow, by a few tenths of an eV or, in the widest, by over 2 eV, so levels may lie further from one edge or both than is given, and one just inside the true gap may be missed. The edges' error also passes into the formation energies of charged states, and of those with a shallow or localised carrier.", "With two or more holes, this defect may have a lower structure than the search found, since the atoms around it can then bond or move in more ways than were tried. So the values that this is likeliest to change aren't given, and the others are for the structures that were found.", "The remaining notes are on the crystal's structure and ground state.", "Only estimates put some other structures of this formula higher, so one may still be lower. They rest partly on a stored DFT result in our DFT code's r²SCAN+D4, shifted by a fit to the scale of our DFT code's r²SCAN, and partly on structures that a learned potential relaxed, and DFT didn't."]}, "run_times": {"this_property": ["Our DFT code, r²SCAN single point, 8 runs: from 6 s (6 atoms, 108 k-points) to 1.9 min (48 atoms, 1 k-point, spin-polarised, charged cell) on 4 vCPUs, summing to 6.9 min.", "Our DFT code, HSE06 single point (6 atoms, 108 k-points): 20 s on 16 vCPUs (AMD EPYC).", "Our DFT code, r²SCAN single point with band energies, 2 runs (6 atoms, 196 k-points): 4 s (bands at 18 k-points) and 6 s (bands at 4 k-points) on 4 vCPUs.", "Our DFT code, r²SCAN DFPT Γ-point phonons, permittivity and Born charges with their ground state (6 atoms, 196 k-points, further k-points of its own for the field's response): 24 s on 16 vCPUs (AMD EPYC).", "pydefect, finite-size charge corrections, 26 runs: 2 to 4 s each on 4 vCPUs, summing to 62 s.", "Its runs, timed or not, include those on the perfect crystal, and any on an element, but not those behind its hull of competing phases."]}}